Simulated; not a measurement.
{"formula": "KSmGeSe4", "space_group": "P2_1", "property": "Bader charges", "method": {"name": "r²SCAN+rVV10, with Bader's analysis of the density", "program": "our DFT code", "known_error": "In our tests on ten compounds of lanthanides with 4f in the core, our DFT code's charge on the lanthanide was 0.03 to 0.08 e higher than VASP's, and no other element's differed by more."}, "notes": ["A Bader charge is not an oxidation state: in a salt it's usually smaller, and in an alloy it also counts how the atoms share the space.", "Our own script averages the atoms' charges, and gives any maximum of the density on a bond between two like atoms of a non-metal or metalloid to those atoms.", "The remaining notes are on the crystal's structure and ground state.", "Sm is calculated as trivalent, with its 4f electrons held in the core, so their moment and levels are left out. Its PAW file is pslibrary's, regenerated with an added f projector that was set by agreement with VASP.", "Sm's empty 4f level may really lie below the conduction band, and narrow the gap.", "The gap in r²SCAN+rVV10 is usually too narrow, unless a real 4f level lies inside it."], "values": {"mean_charges_e": {"K": 0.84, "Sm": 1.89, "Ge": 1.01, "Se": -0.94}, "mean_basin_volumes_Å3": {"K": 22.1, "Sm": 18.8, "Ge": 14.6, "Se": 36.0}}, "structure": {"cell": {"a": 6.784, "b": 6.999, "c": 8.839, "beta": 107.94}, "sites": [["K", "2a", 0.249, 0, 0.4393], ["Sm", "2a", 0.2693, 0.0051, 0.9466], ["Ge", "2a", 0.2804, 0.472, 0.1801], ["Se", "2a", 0.0696, 0.4095, 0.9189], ["Se", "2a", 0.08, 0.4677, 0.3505], ["Se", "2a", 0.4651, 0.7302, 0.7702], ["Se", "2a", 0.4897, 0.7469, 0.2144]], "relaxed_in": "r²SCAN+rVV10", "starting_structure": "a measured one from the Crystallography Open Database"}, "ground_state": {"method": "r²SCAN+rVV10", "program": "our DFT code", "energy_above_hull_meV_per_atom": 0, "magnetic_order_without_4f_moments": "none"}, "run_times": {"this_property": ["Our DFT code, r²SCAN+rVV10 single point with Bader charges (14 atoms, 96 k-points): 31 s on 16 vCPUs (AMD EPYC)."]}}